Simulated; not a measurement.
{"formula": "KSbH2Br8", "space_group": "P-1", "property": "relaxed structure and formation energy", "method": {"name": "r²SCAN+rVV10", "program": "dft", "known_error": "On molecular and organic crystals with hydrogen in our tests, none with a Hubbard U, it put 14 formation energies 0.1 eV per atom below their measured enthalpies, and made volumes 5% too small, on average. Its competing phases and elements may have used any of our builds. Put on one zero, their energies agreed within 0.13 meV per atom in nine of ten, but about one magnetic run in fifty ended in another state."}, "notes": ["The values with spin–orbit coupling rest on a further run, with no atom moved. All the others leave it out.", "The hull is built from a list of measured and predicted phases of these elements, in the same method. Most of those were relaxed by a learned potential and then loosely by DFT, which in a few left the potential's cell as it was.", "A label such as Br1 counts that element's sites, in the structure's order.", "The formation energy is relative to bcc K, rhombohedral Sb, H₂ molecules and solid Br₂.", "Our list of phases has no other structure of this formula, so none was compared.", "The gap of a halide in r²SCAN+rVV10 is typically 25 to 35% too narrow, by our tests."], "caution": "Some of these results are doubtful; see the notes after them.", "values": {"formation_energy_eV_per_atom": -0.651, "energy_above_hull_meV_per_atom": 19, "cohesive_energy_eV_per_atom": 2.34, "band_gap_eV": 1.23, "gap_is_direct": false, "least_direct_gap_eV": 1.29, "density_g_per_cm3": 3.7, "volume_Å3_per_atom": 29.96, "magnetic_order": "none", "formation_energy_with_spin_orbit_eV_per_atom": -0.649, "band_gap_with_spin_orbit_eV": 1.23, "least_direct_gap_with_spin_orbit_eV": 1.24, "dimensions_of_bonding": 1, "is_polar": false, "nearest_neighbours_Å": {"H–Br": 1.45, "Sb–Br": 2.57, "K–Br": 3.26}, "neighbours": {"K": "6 Br (2 at 3.26, 2 at 3.38 and 2 at 3.43 Å)", "Sb": "6 Br (2 at 2.57, 2 at 2.58 and 2 at 2.60 Å) [SbBr₆ octahedron]", "H": "1 Br at 1.45 Å, facing 1 Br at 2.32 Å (Br–H···Br 168°)", "Br1 and Br2": "1 Sb at 2.57 to 2.60 Å and 1 K at 3.26 to 3.43 Å", "Br3": "1 H at 2.32 Å (bonded to another atom) and 1 Sb at 2.58 Å", "Br4": "1 H at 1.45 Å and 1 K at 3.38 Å"}, "lowest_mixture_of_other_formulas": [{"formula": "KSbBr6", "space_group": "C2/c", "share_of_atoms": 0.667, "formation_energy_eV_per_atom": -0.874, "structure_is_from": "Alexandria"}, {"formula": "HBr", "space_group": "Cmc2_1", "share_of_atoms": 0.333, "formation_energy_eV_per_atom": -0.264, "structure_is_from": "the Materials Project"}], "energy_above_that_mixture_meV_per_atom": 19}, "structure": {"cell": {"a": 6.719, "b": 6.806, "c": 8.98, "alpha": 116.05, "beta": 94.42, "gamma": 98.92}, "sites": [["K", "1a", 0, 0, 0], ["Sb", "1b", 0, 0, 0.5], ["H", "2i", 0.4573, 0.5142, 0.7789], ["Br", "2i", 0.0429, 0.6902, 0.2113], ["Br", "2i", 0.1786, 0.8091, 0.6469], ["Br", "2i", 0.3486, 0.2282, 0.5078], ["Br", "2i", 0.513, 0.7219, 0.9342]], "relaxed_in": "r²SCAN+rVV10", "before_relaxation": {"source": "a calculated one from the Alexandria database", "space_group": "P-1", "cell": {"a": 7.08, "b": 7.97, "c": 9.235, "alpha": 109.98, "beta": 91.95, "gamma": 112.08}, "sites": [["K", "1a", 0, 0, 0], ["Sb", "1b", 0, 0, 0.5], ["H", "2i", 0.4083, 0.5484, 0.785], ["Br", "2i", 0.0918, 0.7979, 0.2468], ["Br", "2i", 0.1622, 0.8553, 0.6574], ["Br", "2i", 0.3623, 0.2904, 0.5522], ["Br", "2i", 0.4597, 0.7196, 0.9316]]}}, "notes_on_the_results": {"notes": ["DFT reaches this structure both by itself and after a learned potential has taken the relaxation's first steps. No distortion of lower symmetry was looked for, except any that an order of spins or orbitals brings, so the crystal may be unstable against one.", "The crystal's relaxation moved far from the starting structure.", "The strongest bonds, judged by their lengths, form chains, and the shortest contact between those is H–Br at 2.32 Å. Between atoms other than H it is Br–Br at 3.47 Å.", "No moments survive from a start with parallel spins.", "The band gap is indirect, from a point near k = (−0.07, 0.02, 0.47) to Γ. The least direct gap lies at Γ. Here k is in the reciprocal axes of the conventional cell."]}, "run_times": {"relaxation_and_ground_state": ["The learned potential PET-MAD, first guess at the structure, which DFT may not use (12 atoms): 13 s on 4 vCPUs (AMD EPYC).", "r²SCAN+rVV10 single point, 2 runs (12 atoms, spin-polarised): 9 s (36 k-points) and 9 s (24 k-points) on 16 vCPUs (Intel Xeon).", "r²SCAN+rVV10 single point (12 atoms, 18 k-points): 9 s on 4 vCPUs (Intel Xeon).", "r²SCAN+rVV10 relaxation, 4 runs (12 atoms): from 6 s (18 k-points, 2 steps) to 24 s (36 k-points, 9 steps) on 16 vCPUs (Intel Xeon), summing to 58 s.", "r²SCAN+rVV10 single point with band energies, 3 runs (12 atoms, 36 k-points): from 9 s (bands at 14 k-points) to 15 s (bands at 130 k-points) on 16 vCPUs (Intel Xeon), summing to 33 s.", "r²SCAN+rVV10+SOC single point with band energies (12 atoms, 18 k-points, bands at 13 k-points): 18 s on 16 vCPUs (Intel Xeon).", "Together these used 35 vCPU-minutes."]}}